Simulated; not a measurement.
{"formula": "Sr2V0.5Ti0.5O4", "space_group": "I4/mmm", "property": "random alloy", "of": {"alloy": "Sr2V1-xTixO4", "x": 0.5}, "method": {"name": "r²SCAN+U (U = 1.4 eV on Ti and 1 eV on V) on a special quasirandom cell of 112 atoms, at 0 K and without the entropy of mixing; the gap is HSE06's without spin–orbit coupling, from that cell's highest filled level to its lowest empty one", "program": "The DFT code, and icet 4.0 for the arrangement", "known_error": "In our tests on seven magnetic oxides of Ti or V, HSE06's gap was 0.9 to 2.2 eV wider than the measured one."}, "notes": ["The gap is that of one small arrangement, whose outermost levels may lie on a few atoms, so it can differ in a larger cell.", "In our tests two codes' mixing energies differed by up to 1.3 meV per atom, which here would be 0.04 eV in the interaction parameter.", "HSE06 can hold up the moments of an open d shell, and open a false gap in a compound that is really a metal, or make a real gap far too wide.", "r²SCAN+U can choose the wrong magnetic order for an end member, or give one to a crystal that really has none.", "The distances are means over each shared site's 6 nearest atoms.", "The formation energy is relative to fcc Sr (ferromagnetic in r²SCAN, unlike the real metal; the moments lower that metal by about 8 meV per Sr atom), Ti's fitted energy, V's fitted energy and O₂'s fitted energy."], "caution": "Some of these results are doubtful; see the notes after them.", "values": {"band_gap_eV": 2.58, "mixing_energy_meV_per_atom": -1.9, "interaction_parameter_eV_per_shared_site": -0.054, "formation_energy_eV_per_atom": -3.192, "net_spin_moment_μB_per_atom": 0.0, "mean_sizes_of_spin_moments_in_atomic_spheres_μB": {"V": 0.77}, "density_g_per_cm3": 5.08, "volume_Å3_per_atom": 13.48, "volume_above_vegards_law_percent": 0.0, "mean_nearest_neighbour_distances_Å": {"V–O": 1.94, "Ti–O": 1.96}}, "structure": {"cell": {"a": 3.895, "c": 12.436}, "sites": [["Sr", "4e", 0, 0, 0.357], [{"V": 0.5, "Ti": 0.5}, "2a", 0, 0, 0], ["O", "4c", 0, 0.5, 0], ["O", "4e", 0, 0, 0.1565]], "relaxed_in": "r²SCAN+U", "starting_structure": "one between the relaxed Sr2VO4 and Sr2TiO4, both begun in the structure of Sr2VO4, which is a measured one from the Crystallography Open Database"}, "ground_state": {"method": "r²SCAN+U", "program": "dft", "energy_above_hull_meV_per_atom": 0}, "notes_on_the_results": {"notes": ["The cell's spins were started in the antiferromagnetic order that was found for Sr2VO4, with its ions' orbitals filled as in the end members. No other start was tried, so a lower state may exist, and a real alloy's spins may be disordered. The mixing energy is taken from each end member's own lowest state, which for Sr2TiO4 has no moments.", "A U can give moments to a compound with one d electron that really has none, as it does the metal SrVO₃, and VO₂, whose ions really pair. An end member here has similarly small moments, so the alloy's values may share that doubt.", "The structure is the supercell's average, in Sr2VO4's symmetry, and the atoms lie up to 0.06 Å from its sites. A learned potential took the relaxation's first steps, and DFT finished it."]}, "run_times": {"this_property": ["r²SCAN+U single point, 20 runs: from 5 s (7 atoms, 100 k-points, spin-polarised) to 1.9 min (14 atoms, 256 k-points, spin-polarised) on 4 vCPUs, summing to 7.6 min.", "r²SCAN+U single point (14 atoms, 144 k-points, spin-polarised, light settings): 7 s on 16 vCPUs (AMD EPYC).", "r²SCAN+U single point (14 atoms, 50 k-points, spin-polarised): 3 s on one H100 GPU.", "r²SCAN+U search for the lowest filling of the orbitals, 5 runs (spin-polarised, light settings): from 4 s to 21 min (both of those: 14 atoms, 3×3×3 k-mesh) on 4 vCPUs, summing to 27 min.", "r²SCAN+U relaxation, 2 runs (spin-polarised): 24 s (7 atoms, 243 k-points, 7 steps) and 77 s (14 atoms, 120 k-points, 16 steps) on 4 vCPUs (Intel Xeon).", "r²SCAN+U relaxation, 2 runs (14 atoms, spin-polarised): 4 s (120 k-points, 3 steps) and 4 s (200 k-points, 6 steps) on one H100 GPU.", "r²SCAN+U relaxation, 2 runs (14 atoms, spin-polarised): 17 s (200 k-points, 2 steps) and 40 s (120 k-points, 14 steps) on 16 vCPUs (AMD EPYC).", "r²SCAN+U single point (14 atoms, 48 k-points, spin-polarised): 49 s on 4 vCPUs (Intel Xeon Platinum 8375C).", "r²SCAN+U single point with band energies, 3 runs (14 atoms, 200 k-points, spin-polarised): from 22 s (bands at 17 k-points) to 68 s (bands at 128 k-points) on 4 vCPUs (Intel Xeon), summing to 2.1 min.", "The learned potential PET-MAD, first guess at the structure, which DFT may not use (7 atoms): 16 s on 4 vCPUs (AMD EPYC).", "r²SCAN+U single point, 2 runs (7 atoms): 8 s (100 k-points, spin-polarised) and 11 s (400 k-points) on 4 vCPUs (AMD EPYC).", "r²SCAN+U single point (112 atoms, 48 k-points, spin-polarised): 12 min on 16 vCPUs (AMD EPYC).", "r²SCAN+U relaxation (7 atoms, 100 k-points, 5 steps): 8 s on 4 vCPUs (AMD EPYC).", "r²SCAN+U relaxation (112 atoms, 18 k-points, spin-polarised, 6 steps): 7.6 min on 16 vCPUs (AMD EPYC).", "r²SCAN+U single point with band energies, 2 runs (7 atoms, 400 k-points): 8 s (bands at 21 k-points) and 10 s (bands at 60 k-points) on 4 vCPUs (AMD EPYC).", "r²SCAN+U single point with band energies, 2 runs (112 atoms, 48 k-points, spin-polarised): 16 min (bands at 37 k-points) and 21 min (bands at 52 k-points) on 16 vCPUs (AMD EPYC).", "The learned potential PET-OMat, relaxations of the shaken end members, with the choice of their supercell (112 atoms): 50 s on 4 vCPUs (AMD EPYC).", "icet and the learned potential PET-OMat, search for a special quasirandom structure, and its relaxation to start DFT from (112 atoms): 38 s on 4 vCPUs (AMD EPYC).", "HSE06 single point with band energies (112 atoms, 4 k-points, bands at 3 k-points, spin-polarised): 8.6 min on 32 vCPUs (AMD EPYC).", "Together these used 23 vCPU-hours and 11 s of an H100.", "Its runs, timed or not, include those on its pure end members."]}}